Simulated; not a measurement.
{"formula": "MgCuAs", "space_group": "P6_3mc", "property": "Bader charges", "method": {"name": "r²SCAN, with Bader's analysis of the density", "program": "our DFT code", "known_error": "In our tests on over 100 crystals, our DFT code's and VASP's mean charges of an element differed by 0.01 e in the median, and by about 0.3 e at most, in perchlorates, where our DFT code's match a calculation with all the electrons."}, "notes": ["A Bader charge is not an oxidation state: in a salt it's usually smaller, and in an alloy it also counts how the atoms share the space.", "Our own script averages the atoms' charges, and gives any maximum of the density on a bond between two like atoms of a non-metal or metalloid to those atoms."], "caution": "The crystal's structure or ground state is in some doubt; see the notes after the results.", "values": {"mean_charges_e": {"Mg": 1.65, "Cu": -0.23, "As": -1.42}, "mean_basin_volumes_Å3": {"Mg": 6.0, "Cu": 15.9, "As": 27.1}}, "structure": {"cell": {"a": 4.098, "c": 6.738}, "sites": [["Mg", "2a", 0, 0, 0], ["Cu", "2b", "1/3", "2/3", 0.1827], ["As", "2b", "1/3", "2/3", 0.7963]], "relaxed_in": "r²SCAN", "starting_structure": "a calculated one from the Alexandria database"}, "ground_state": {"method": "r²SCAN", "program": "our DFT code", "energy_above_hull_meV_per_atom": 45, "magnetic_order": "none"}, "notes_on_the_results": {"notes": ["The remaining notes are on the crystal's structure and ground state.", "Another structure of this formula, in space group Pnma, lies 30 meV per atom below the crystal.", "In r²SCAN, a gap as narrow as this crystal's is often half the real one, or less."]}, "run_times": {"this_property": ["Our DFT code, r²SCAN single point with Bader charges (6 atoms, 1,152 k-points): 39 s on 4 vCPUs (Intel Xeon)."]}}